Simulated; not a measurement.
{"formula": "Al2GeO5", "space_group": "Pnnm", "property": "a calculation that gave no result", "of": {"calculation": "band gap's change with temperature"}, "method": {"name": "the non-adiabatic theory of Allen, Heine and Cardona, with r²SCAN's electrons and harmonic phonons from displaced atoms in a supercell", "program": "VASP 6.6.1, and our DFT code for the ground state and the response to a field"}, "notes": ["The remaining notes are on the crystal's structure and ground state.", "The gap in r²SCAN is typically 20 to 30% too narrow, by our tests."], "caution": "The crystal's structure or ground state is in some doubt; see the notes after the results.", "structure": {"cell": {"a": 7.933, "b": 8.049, "c": 5.664}, "sites": [["Al", "4e", 0, 0, 0.2431], ["Al", "4g", 0.1287, 0.3621, 0], ["Ge", "4g", 0.2461, 0.7531, 0], ["O", "4g", 0.0717, 0.1387, 0], ["O", "4g", 0.0973, 0.5969, 0], ["O", "4g", 0.4328, 0.6359, 0], ["O", "8h", 0.2281, 0.8775, 0.2511]], "relaxed_in": "r²SCAN", "starting_structure": "a calculated one from the Alexandria database"}, "ground_state": {"method": "r²SCAN", "program": "our DFT code", "energy_above_hull_meV_per_atom": 22, "magnetic_order": "none"}, "notes_on_the_results": {"notes": ["In r²SCAN it has an imaginary phonon, of 3i meV, at Γ, so there are no harmonic vibrations to average over. So soft a mode depends on the functional and the meshes, and needn't mean that the crystal distorts.", "The remaining notes are on the crystal's structure and ground state.", "The crystal lies 22 meV per atom above another structure of this formula, one built by analogy with a form of Al₂SiO₅, in space group P-1."]}, "run_times": {"this_calculation": ["Our DFT code, r²SCAN single point (32 atoms, 24 k-points): 12 s on 4 vCPUs (AMD EPYC).", "Our DFT code, r²SCAN DFPT permittivity and Born charges with their ground state (32 atoms, 24 k-points, further k-points of its own for the field's response): 22 s on 16 vCPUs (AMD EPYC).", "The learned potential PET-OMAD, relaxation, and quasi-harmonic phonons in supercells (32-atom unit cell): 4.5 min on 16 vCPUs (AMD EPYC).", "The learned potential PET-MAD, relaxation, and quasi-harmonic phonons in supercells (32-atom unit cell): 3.4 min on 16 vCPUs (Intel Xeon)."]}}